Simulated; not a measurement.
{"formula": "Rb3Np2PuS6", "space_group": "C2/m", "property": "a calculation that gave no result", "of": {"calculation": "the phonons' Boltzmann equation", "settings": {"functional": "r2SCAN", "temperature": 300, "grain": 100}}, "method": {"name": "the phonons' Boltzmann equation, for the crystal as relaxed in r²SCAN+rVV10", "program": "dft"}, "notes": ["The remaining notes are on the crystal's structure and ground state.", "A partly filled 5f shell has several states in r²SCAN, and a calculation can end in one that is up to 0.1 eV per atom above the lowest, with another gap and another ranking of the magnetic orders.", "The ground state's moments on neptunium and plutonium are the spins alone, without the orbital moments that spin–orbit coupling brings. The real moments on neptunium and plutonium, and their order, may be quite different, or they may vanish.", "r²SCAN puts the filled 5f levels of neptunium and plutonium too high and the empty ones too low, so the real gap may be much wider than r²SCAN's.", "The ground state's two gaps alone don't show whether spin–orbit coupling has inverted the bands.", "With spin–orbit coupling a gap in r²SCAN+rVV10 is usually too narrow, unless the bands are inverted, so it needn't be nearer the real one than the gap without.", "r²SCAN+rVV10 can choose the wrong magnetic order, or give one to a crystal that really has none."], "structure": {"cell": {"a": 7.216, "b": 12.477, "c": 7.964, "beta": 107.62}, "sites": [["Rb", "2a", 0, 0, 0], ["Rb", "4g", 0, 0.3334, 0], ["Np", "4h", 0, 0.1664, 0.5], ["Pu", "2d", 0, 0.5, 0.5], ["S", "4i", 0.2323, 0, 0.6967], ["S", "8j", 0.2316, 0.3335, 0.6962]], "relaxed_in": "r²SCAN+rVV10", "starting_structure": "a calculated one from the Alexandria database"}, "ground_state": {"method": "r²SCAN+rVV10", "program": "dft", "energy_above_hull_meV_per_atom": 0, "magnetic_order": "ferromagnetic"}, "notes_on_the_results": {"notes": ["The conductivity isn't settled, since in 1 of the first 2 pairs of displaced supercells the electrons settled with other magnetic moments than the crystal's at rest."]}, "run_times": {"this_calculation": ["Drawing of randomly displaced supercells: 1 s on 4 vCPUs (Intel Xeon).", "r²SCAN+rVV10 single point, with its SCF unconverged, 2 runs (60 atoms, 2×2×2 k-mesh, spin-polarised): 10 to 31 min each on 16 vCPUs.", "r²SCAN+rVV10 single point, 2 runs (60 atoms, 2×2×2 k-mesh, spin-polarised): 58 to 97 min each on 32 vCPUs (AMD EPYC).", "r²SCAN+rVV10 single point, 2 runs (36 atoms, 2×2×2 k-mesh, spin-polarised): 19 to 35 min each on 16 vCPUs.", "Together these used 108 vCPU-hours."]}}